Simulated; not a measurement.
{"step": "SiH2Br* → SiHBr* + H*", "face": "Mo(321)", "about": "Part of a network of reactions for the thermal atomic layer deposition of Mo on itself. The slab was cut from the crystal at rev-vdW-DF2's lattice (a = 3.149 Å), and is 8.2 Å thick, with its lowest 45% of atoms held. It has narrow (110) terraces, between close-packed steps. In rev-vdW-DF2's tests of this slab with Cl, CO and an adatom, a finer k-mesh than the energies' moved an energy of adsorption by up to 0.02 eV (0.9%), a wider cell (where the site was the same) by 0.010 eV (0.5%), and more held layers by 0.007 eV (0.4%), where the percentages are of those energies' mean size.", "method": "Plane-wave PAW DFT in our DFT code. rev-vdW-DF2 made the structures and vibrations, from starts that learned potentials proposed, and r²SCAN+rVV10, optB88-vdW and RPBE are single points on those structures. optB88-vdW is close kin to rev-vdW-DF2, so their agreement shows little, and RPBE has no dispersion, so it binds large fragments too weakly. A star marks what is adsorbed. Each fragment is alone in its cell on a clean face, where a film that grows is crowded and rough. Energies are electronic, with no zero-point energy unless they say so. The slab is Mo66, with its lowest 30 atoms held, in a cell of 1.11 nm² by 22.5 Å, with a dipole correction. Its k-mesh is 2×2 shifted for structures and 3×3 for energies, which are extrapolated from a Gaussian smearing of 0.2 eV. Each energy had a search for lower electronic states. rev-vdW-DF2's also tested for a magnet, and the other methods have spin only where it found one. Wavenumbers are with the slab held still, so by the reduced mass the stretch of a bond to one of its atoms is too low, by up to about half where that atom is much the lighter. Reactants and products are each at their lowest found, and apart, from runs that aren't among those timed here. Atoms count as bonded within 1.22 times the sum of their covalent radii plus 0.1 Å, and hollows of different stacking aren't told apart.", "search": "The learned potential PET-MAD began 18 scans and 40 guesses with the bonds half made, and refined the lowest, which it also tried at 24 other places. Another learned potential climbed from 32 copies of the lowest tops. DFT tried 1 of the lowest paths, and a lower one may exist. Moves between sites and conformers are taken to be faster than the step. One calculator jumped between all these structures, which is the likely cause of any warning on its trajectory's energy.", "known_errors": ["Against 15 barriers of small molecules on Ru, Rh, Ir and NiAl, derived from measurements (three are those of functionals that match molecular beams, one of them RPBE), the mean absolute error was 0.41 eV (46% of the mean size) in rev-vdW-DF2, 0.50 (55%) in r²SCAN+rVV10, 0.35 (39%) in optB88-vdW and 0.16 (18%) in RPBE. On average rev-vdW-DF2 put the 7 from the gas 0.56 eV (77%) too low, the 5 splittings on the surface 0.29 eV (31%) too low and the 3 recombinations 0.28 eV (22%) too high. In rev-vdW-DF2, 29 differences between them of over 0.2 eV (0.87 on average) were 58% off, and 86% had the right sign. So rev-vdW-DF2 missed our pass mark (0.2 eV and 25%, with differences under 50% off and 85% right in sign). RPBE met it. Trends between faces are barely tested. No measured case had a halogen, a precursor or a large ligand, or was on Mo or a silicide.", "A random 162 steps were searched again on PET-MAD alone, about three times as hard and from another seed. In rev-vdW-DF2 its top was over 0.1 eV lower (about 14% of a typical barrier) in 24, and that much higher in 11. Only 10 of the lower ones were converged saddles that lead to the products, and those were at most 0.5 eV lower.", "As a test of the program alone, VASP made r²SCAN+rVV10 single points on the same structures for 1099 steps of smaller fragments without spin. Its barriers differed from our DFT code's by a mean 0.004 eV (0.6% of their mean size), and by at most 0.03."], "outcome": "The top is a saddle that was converged on DFT's forces, with a negative curvature along its mode. DFT relaxations from its two sides gave the structures before and after it. Those could stop at 0.05 eV/Å, so either may be a shelf and no true minimum.", "top_above_the_reactants_eV": {"rev-vdW-DF2": 0.0, "r²SCAN+rVV10": 0.0, "optB88-vdW": 0.0, "RPBE": 0.0, "range": "0.00 eV, of values near zero (0.00 eV without RPBE)"}, "reaction_energy_eV": {"rev-vdW-DF2": -0.74, "r²SCAN+rVV10": -0.89, "optB88-vdW": -0.71, "RPBE": -0.81, "range": "0.18 eV, 23% of their mean size (0.18 eV without RPBE)", "signs": "agree"}, "rates": {"about": "By transition-state theory, at kT/h over the highest in free energy of the top and the two sides, with no tunnelling, diffusion or count of equivalent paths. Where two fragments meet, a constant is per site, and is to be multiplied by both coverages. The adsorbate's atoms vibrate harmonically on a rigid slab, with imaginary modes and those under 50 cm⁻¹ raised to that, which understates the entropy of what is loosely bound.", "°C": [200, 300, 400], "forward": {"rev-vdW-DF2_zero_point_change_to_the_top_eV": -0.01, "rev-vdW-DF2_prefactor_over_the_top_at_300_°C_per_s": "2.2e+12", "log10_rate_constant_per_s": {"rev-vdW-DF2": [12.4, 12.4, 12.4], "r²SCAN+rVV10": [12.4, 12.4, 12.4], "optB88-vdW": [12.4, 12.4, 12.4], "RPBE": [12.4, 12.4, 12.4], "range": [0.0, 0.0, 0.0], "range_without_RPBE": [0.0, 0.0, 0.0]}}, "backward": {"rev-vdW-DF2_zero_point_change_to_the_top_eV": -0.01, "rev-vdW-DF2_prefactor_over_the_top_at_300_°C_per_s": "2.4e+12", "log10_rate_constant_per_s": {"rev-vdW-DF2": [4.6, 6.0, 6.9], "r²SCAN+rVV10": [3.0, 4.7, 5.8], "optB88-vdW": [4.9, 6.2, 7.1], "RPBE": [3.8, 5.3, 6.4], "range": [1.9, 1.5, 1.3], "range_without_RPBE": [1.9, 1.5, 1.3]}}}, "in_rev-vdW-DF2": {"apart": {"SiH2Br*": "Si to 3 Mo; H to 1 Mo (×2); Br to 1 Mo", "H*": "H to 2 Mo", "SiHBr*": "Si to 5 Mo; H to 1 Mo; Br to 1 Mo"}, "along_the_path": {"before": {"eV_against_the_top_on_the_structures_mesh": 0.0, "parting_Si1–H3_Å": 1.65, "bonded": "Si to 3 Mo; H to 1 Mo (×2); Br to 1 Mo"}, "top": {"eV_against_the_top_on_the_structures_mesh": 0.0, "parting_Si1–H3_Å": 1.66, "bonded": "Si to 3 Mo; H to 1 Mo (×2); Br to 1 Mo"}, "after": {"eV_against_the_top_on_the_structures_mesh": -0.46, "parting_Si1–H3_Å": 2.54, "bonded": "Si to 4 Mo; H to 1 Mo; H to 3 Mo; Br to 1 Mo"}}, "at_the_top": {"bonds_to_the_slab_Å": {"Si1–Mo(s)": [2.45, 2.55, 2.58], "H2–Mo(s)": [2.0], "H3–Mo(s)": [1.97], "Br4–Mo(s)": [2.76]}, "own_bonds_Å": {"Si1–H2": 1.62, "Si1–H3": 1.66, "Si1–Br4": 2.45}, "bader_charge_e": -0.67, "bader_charges_e": {"Si1": 1.04, "H2": -0.59, "H3": -0.55, "Br4": -0.58}, "work_function_eV": {"clean": 4.45, "with_it": 4.5}, "d_band_centre_of_the_bonded_atoms_when_clean_eV": -0.18, "largest_move_of_a_slab_atom_Å": 0.14, "wavenumbers_cm-1": "22 48 85 152 194 321 339 569 786 1078 1339 1427", "structure_Å": "Si1 0.00 0.00 0.83; H2 -1.48 -0.09 1.49; H3 0.22 1.61 1.18; Br4 0.92 -1.75 2.28; Mo(s) 0.00 -0.56 -1.56; Mo(s) 0.95 1.86 -0.62; Mo(s) -2.08 -1.30 0.01; Mo(s) 0.06 -3.19 0.09"}}, "doubts": ["Some of these results are doubtful; see the notes after them."], "notes_on_the_results": {"doubts": ["On a rigid slab the saddle has no imaginary mode, so its lowest one is left out of the rates."]}, "run_times": ["a search for a fragment's poses with the learned potential PET-MAD (70 atoms): 162 s on 16 vCPUs (AMD EPYC).", "a search for a step's saddles with the learned potential PET-MAD (70 atoms): 1,348 s on 16 vCPUs (Intel Xeon).", "rev-vdW-DF2 search for a saddle and its ends in our DFT code, with the learned potential PET-MAD choosing the steps (70 atoms): 640 s on 16 vCPUs (AMD EPYC).", "rev-vdW-DF2 relaxation of a slab in our DFT code (66 atoms): 29 s on 16 vCPUs (AMD EPYC).", "rev-vdW-DF2 single point on a slab in our DFT code, with a search for lower electronic states, 3 runs (66 to 70 atoms): 15 to 542 s each on 16 vCPUs (AMD EPYC, Intel Xeon).", "r²SCAN+rVV10 single point on a slab in our DFT code, with a search for lower electronic states, 2 runs (66 to 70 atoms): 109 to 613 s each on 16 vCPUs (AMD EPYC, Intel Xeon).", "optB88-vdW single point on a slab in our DFT code, with a search for lower electronic states, 2 runs (66 to 70 atoms): 31 to 49 s each on 16 vCPUs (AMD EPYC).", "RPBE single point on a slab in our DFT code, with a search for lower electronic states, 2 runs (66 to 70 atoms): 29 to 115 s each on 16 vCPUs (AMD EPYC, Intel Xeon).", "searches for saddles and their ends with a learned potential, and not DFT (70 atoms): 26 s on one shared H100.", "rev-vdW-DF2 force constants of an adsorbate by finite differences in our DFT code (70 atoms): 268 s on 16 vCPUs (AMD EPYC)."]}